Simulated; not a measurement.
{"formula": "Cu2CdSiTe4", "space_group": "I-42m", "property": "point defect", "of": {"defect": "N on Te's site"}, "method": {"name": "r²SCAN+rVV10 supercell at one k-point, searched from several starting structures in PBEsol, corrected for its size, and set against HSE06's band edges", "program": "VASP 6.6.1, with our DFT code for the band edges and the permittivity, and pydefect 0.10.1 for the correction", "known_error": "Twenty-four acceptors' levels were 0.26 eV from measured ones on average, and mostly too deep; formation energies were 0.5 eV off for Schottky and Frenkel pairs, nearly all in halides, and a like calculation of neutral oxygen vacancies was 0.8 eV off."}, "notes": ["Charges from +1 to −1 were calculated, in a supercell of 48 atoms whose images lie 11.3 Å apart. There, at one mean-value k-point, away from Γ, VASP relaxed six defect structures with PBEsol, and then, with r²SCAN+rVV10, the best at each charge that the defect held. A relaxation stops, often at its first step in the second functional, once it is predicted to gain under 4 meV more in the first or 8 meV in the second, and that gain is counted. One that runs out of steps may have up to 50 meV left. The size correction (after Kumagai and Oba) uses a static permittivity of 12.4 to 12.6 by axis.", "N₂ is taken as no richer than at 1000 K and 1 bar, and all else is at 0 K.", "Only the nearest neighbours are listed, so longer bonds may be left out.", "The remaining notes are on the crystal's structure and ground state.", "r²SCAN+rVV10 puts Cu's and Ag's filled d levels too high, so such a compound's gap is typically 0.6 to 1.1 eV too narrow, and can close.", "With spin–orbit coupling a gap in r²SCAN+rVV10 is usually too narrow, so it needn't be nearer the real one than the gap without."], "structure": {"cell": {"a": 6.116, "c": 11.785}, "sites": [["Cu", "4d", 0, 0.5, 0.25], ["Cd", "2a", 0, 0, 0], ["Si", "2b", 0, 0, 0.5], ["Te", "8i", 0.2299, 0.2299, 0.3652]], "relaxed_in": "r²SCAN+rVV10", "starting_structure": "a calculated one from the Materials Project"}, "values": {"host_band_gap_eV": 1.29, "stable_charges": [0, -1], "transition_levels": [{"charges": "0/-1", "above_valence_band_eV": 0.04, "below_conduction_band_eV": 1.25, "kind": "shallow acceptor"}], "formation_energy_with_fermi_level_at_valence_band_top_eV": {"0": 3.83, "-1": 3.87}, "formation_energy_with_fermi_level_in_mid_gap_eV": 3.23, "growth_for_these_energies": {"favours_the_defect": "most", "chemical_potentials_from_elements_at_0_K_eV": {"N": -2.33, "Te": -0.15}, "in_equilibrium_with": ["the phases into which the crystal would decompose, in its place", "solid CdTe from the Materials Project", "solid Cu₄Si from our own calculations", "solid Cu₃SiTe₄ from Alexandria", "solid Si₃N₄ from the Materials Project"]}}, "ground_state": {"method": "r²SCAN+rVV10", "program": "our DFT code", "energy_above_hull_meV_per_atom": 8, "magnetic_order": "none"}, "notes_on_the_results": {"notes": ["Aligned by the mean electrostatic potential, HSE06's valence-band top lies 0.43 eV below r²SCAN+rVV10's, and its conduction-band bottom 0.11 eV above r²SCAN+rVV10's, whose gap is 0.75 eV with the supercell's settings. These values leave out spin–orbit coupling, which narrows the ground state's gap by 0.17 eV. Unless it is said below, a deep level stays put while those edges move, so its depth changes by that edge's shift.", "The level (0/−1) is shallow: no deeper state of its hole was found by a search that began in PBEsol, and a hydrogen-like model with a calculated band mass of 0.46 free-electron masses binds it by roughly 0.04 eV.", "At a charge of −1, it has 1 Si at 1.70 Å, 2 Cu at 1.97 Å and 1 Cd at 2.27 Å, where Te had 1 Si at 2.55 Å, 2 Cu at 2.56 Å and 1 Cd at 2.83 Å, and lies 0.4 Å off the site, and 2 Cu atoms have moved 0.8 Å towards the defect's site.", "These energies put the crystal 8 meV per atom above its competing phases of other formulas, which is within the functional's error, so it is taken as level with them, which narrows the chemical potentials' range or fixes them."]}, "run_times": {"this_property": ["Our DFT code, r²SCAN single point, 2 runs (8 atoms): 11 s (75 k-points) and 17 s (200 k-points) on 4 vCPUs (Intel Xeon).", "Our DFT code, r²SCAN single point with band energies, 3 runs (8 atoms, 5×5×5 k-mesh): from 7 s (bands at 4 k-points) to 17 s (bands at 70 k-points) on 4 vCPUs (AMD EPYC), summing to 32 s.", "Our DFT code, HSE06 single point with band energies (8 atoms, 75 k-points, bands at 3 k-points): 75 s on 16 vCPUs (Intel Xeon).", "Our DFT code, r²SCAN DFPT Γ-point phonons, permittivity and Born charges with their ground state (8 atoms, 200 k-points, further k-points of its own for the field's response): 4.3 min on 4 vCPUs (Intel Xeon 6975P-C).", "pydefect, finite-size charge corrections, 5 runs: 2 s each on 4 vCPUs, summing to 10 s.", "Its runs, timed or not, include those on the perfect crystal, and any on an element, but not those behind its hull of competing phases."]}}